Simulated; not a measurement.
{"formula": "Bi2O3", "space_group": "P2_1/c", "property": "point defect", "of": {"defect": "O vacancy", "site": ["O", "4e", 0.2771, 0.1964, 0.2086]}, "method": {"name": "r²SCAN supercell at one k-point, searched from several starting structures in PBEsol, corrected for its size, and set against HSE06's band edges", "program": "VASP 6.6.1, with our DFT code for the band edges and the permittivity, and pydefect 0.10.1 for the correction", "known_error": "Seven anion vacancies' levels were 0.6 eV from measured ones on average; formation energies were 0.5 eV off for Schottky and Frenkel pairs, nearly all in halides, and a like calculation of neutral oxygen vacancies was 0.8 eV off."}, "notes": ["A charge more negative than −2 would be unusual for this defect, and isn't counted. Its last electrons may be trapped on the host's atoms beside it. Whether a charge more negative than −2 is stable isn't known, since that turns on an energy that this method can't give.", "Only the nearest neighbours are listed, so longer bonds may be left out. In such a compound of Bi, HSE06's gap may be too wide as well as too narrow, and the levels' depths err with it. The edges' error also passes into the formation energies of charged states, and of those with a shallow or localised carrier.", "The remaining notes are on the crystal's structure and ground state.", "With spin–orbit coupling a gap in r²SCAN is usually too narrow, so it needn't be nearer the real one than the gap without."], "caution": "Some of these results are doubtful; see the notes after them.", "values": {"host_band_gap_eV": 3.37, "stable_charges": [2, 0, -2], "further_charges_may_be_stable": true, "transition_levels": [{"charges": "+2/0", "above_valence_band_eV": 2.12, "below_conduction_band_eV": 1.25}, {"charges": "0/-2", "above_valence_band_eV": 2.71, "below_conduction_band_eV": 0.66}], "formation_energy_with_fermi_level_at_valence_band_top_eV": {"+2": -2.76, "+1": -0.6, "0": 1.47, "-1": 4.29, "-2": 6.9}, "formation_energy_with_fermi_level_in_mid_gap_eV": 0.61, "growth_for_these_energies": {"favours_the_defect": "most", "chemical_potentials_from_elements_at_0_K_eV": {"O": -2.14}, "in_equilibrium_with": ["elemental Bi"]}, "opposite_growth": {"chemical_potentials_from_elements_at_0_K_eV": {"O": -1.1}, "in_equilibrium_with": ["O₂ gas at 1000 K and 1 bar"], "adds_to_formation_energy_eV": 1.04}, "capture_of_a_carrier": {"charge_before": 0, "captures": "hole", "zero_phonon_line_eV": 2.07, "relaxation_energy_eV": 0.75, "mean_phonon_energy_meV": 30, "huang_rhys_factor": 24.8, "classical_barrier_to_nonradiative_capture_eV": 0.58, "emission_peak_if_radiative_eV": 1.32, "emission_width_at_300_K_eV": 0.49}}, "structure": {"cell": {"a": 5.869, "b": 8.224, "c": 7.514, "beta": 112.92}, "sites": [["Bi", "4e", 0.0239, 0.1822, 0.3624], ["Bi", "4e", 0.4588, 0.5418, 0.723], ["O", "4e", 0.2321, 0.5287, 0.991], ["O", "4e", 0.265, 0.5478, 0.373], ["O", "4e", 0.2771, 0.1964, 0.2086]], "relaxed_in": "r²SCAN", "starting_structure": "a measured one from the Crystallography Open Database"}, "ground_state": {"method": "r²SCAN", "program": "our DFT code", "energy_above_hull_meV_per_atom": 0, "magnetic_order": "none"}, "notes_on_the_results": {"notes": ["Charges from +2 to −4 were calculated, in a supercell of 60 atoms whose images lie 10.1 Å apart. There, at one mean-value k-point, away from Γ, VASP relaxed 21 defect structures with PBEsol, and then, with r²SCAN, the best at each charge that the defect held. A relaxation stops, often at its first step in the second functional, once it is predicted to gain under 4 meV more in the first or 8 meV in the second, and that gain is counted. One that runs out of steps may have up to 50 meV left. The size correction (after Kumagai and Oba) uses a static permittivity of 22 to 42 by axis. Of three sites it is on the one that is lowest at a charge of +2, by 0.05 and 0.30 eV in PBEsol. Its other charges were started only there, and on another site its levels may differ.", "Aligned by the mean electrostatic potential, HSE06's valence-band top lies 0.45 eV below r²SCAN's, and its conduction-band bottom 0.18 eV above r²SCAN's, whose gap is 2.74 eV with the supercell's settings. These values leave out spin–orbit coupling, which narrows the ground state's gap by 0.28 eV. Unless it is said below, a deep level stays put while those edges move, so its depth changes by that edge's shift.", "The level (+2/0) takes more than one electron at once, but there the charge +1 lies 0.05 eV higher, so near that a negative U isn't shown. The level (0/−2) takes more than one electron at once (negative U), and there the charge −1 lies 0.11 eV higher.", "At a charge of +2, its 4 nearest Bi (at first 2.21 to 2.64 Å away) move about 0.15 Å outwards. At a charge of 0, its 4 nearest Bi (at first 2.21 to 2.64 Å away) move by up to 0.1 Å outwards and 0.2 Å inwards. At a charge of −2, its 4 nearest Bi (at first 2.21 to 2.64 Å away) move by up to 0.1 Å outwards and 0.6 Å inwards. At a charge of −4, one Bi atom nearby moves 1.1 Å towards the site, and then has 3 O at 2.66 to 3.10 Å and 2 Bi at 2.92 to 3.11 Å.", "At a charge of 0 the defect can capture a hole from the valence-band top, which frees 2.07 eV. The atoms then move, by 5.4 amu^½ Å in mass-weighted distance, and give 0.75 eV to phonons, so the emission peaks at 1.32 eV. Of that relaxation, 0.25 eV is the correction for the cell's size, mostly for the ions' polarisation beyond it. The motion and its forces are only those within the cell. By the forces that set off that motion, the phonons' mean energy is 30 meV, and so the Huang–Rhys factor is 25. That makes the band 0.35 eV wide at half its height in the cold, and 0.49 eV at 300 K. The two states' parabolas cross 0.58 eV up, which is the classical barrier to capture without light. Any error in HSE06's gap passes into these energies. This capture is at the level (+1/0), 2.07 eV above the valence-band top and 1.30 eV below the conduction-band bottom. That isn't among the levels above, since the state at a charge of +1 misses being stable by 0.05 eV where it comes nearest. In that state, with one unpaired electron and 36% of the atoms' spin on one Bi, its 4 nearest Bi (at first 2.21 to 2.64 Å away) move about 0.05 Å outwards. Stiff modes rule the phonons' mean energy, so the Huang–Rhys factor is a lower bound. In our tests in GaN, this method's emission peaks were 0.15 to 0.9 eV too low.", "These numbers aren't settled, and are only for information. With the Fermi level at the valence-band top, the formation energy came out at 9.92 eV at a charge of −3 and 12.68 eV at −4. Counted from the valence-band top, the runs put the level (−2/−4) at 2.89 eV.", "O₂ is taken as no richer than at 1000 K and 1 bar, and all else is at 0 K. With the Fermi level less than 1.38 eV above the valence-band top its energy is below zero, so it would form until it had pushed the Fermi level back.", "The remaining notes are on the crystal's structure and ground state.", "Without spin–orbit coupling, a wide gap in r²SCAN of an oxide of Bi is typically within about 10% of the measured edge of absorption."]}, "run_times": {"this_property": ["Our DFT code, r²SCAN single point (20 atoms, 36 k-points): 8 s on 4 vCPUs (Intel Xeon).", "Our DFT code, HSE06 single point with band energies (20 atoms, 36 k-points, bands at 4 k-points): 87 s on 16 vCPUs (AMD EPYC).", "Our DFT code, r²SCAN single point with band energies (20 atoms, 60 k-points, bands at 4 k-points): 14 s on 4 vCPUs (Intel Xeon).", "Our DFT code, r²SCAN DFPT Γ-point phonons, permittivity and Born charges with their ground state (20 atoms, 48 k-points, 48-point k-mesh for the density and further k-points of its own for the field's response): 55 s on 16 vCPUs (AMD EPYC).", "pydefect, finite-size charge corrections, 26 runs: 2 to 3 s each on 4 vCPUs (AMD EPYC), summing to 63 s.", "Its runs, timed or not, include those on the perfect crystal, and any on an element, but not those behind its hull of competing phases."]}}